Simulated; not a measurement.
{"formula": "Fe3Ir", "space_group": "Immm", "property": "plasma frequency and Fermi velocity", "method": {"name": "r²SCAN", "program": "The DFT code and BoltzTraP2 26.3.1", "known_error": "In our tests on 28 metals, its plasma frequencies missed the measured ones by 13% in the median and were mostly too high, most of all in the magnets Fe and FeSn, at 1.7 and 2.6 times the measured."}, "notes": ["BoltzTraP2 interpolated the bands from 1634 irreducible k-points. The sums over the Fermi surface are at 300 K, without spin–orbit coupling. The plasma frequency is Drude's, unscreened. All electrons are taken to have one mean free path λ, which isn't calculated. Correlations that make electrons heavier are left out.", "These are the figures of the magnetic order that is given, and can change much with that order.", "The remaining notes are on the crystal's structure and ground state.", "r²SCAN puts the magnetic metals Cr, Fe and Co too low in energy beside many of their compounds, so one that has been made can seem unstable, most of all where that element is among its competing phases.", "The magnetic orders were compared without spin–orbit coupling, which is strong on Ir, and can change which is lowest.", "r²SCAN can give a metal moments that are too large, or that the real one lacks, and can choose the wrong order."], "values": {"plasma_frequency_eV": 5.28, "rms_fermi_velocity_1e5_m_per_s": 6.03, "resistivity_times_mean_free_path_1e-16_ohm_m2": 11.7, "lowest_plasma_frequency_eV": 5.01, "highest_plasma_frequency_eV": 5.49, "resistivity_times_mean_free_path_along_best_axis_1e-16_ohm_m2": 11.1, "resistivity_times_mean_free_path_along_worst_axis_1e-16_ohm_m2": 12.3, "spin_polarisation_of_current_percent": 47}, "structure": {"cell": {"a": 2.918, "b": 4.172, "c": 8.342}, "sites": [["Fe", "2a", 0, 0, 0], ["Fe", "4j", 0.5, 0, 0.2464], ["Ir", "2c", 0.5, 0.5, 0]], "relaxed_in": "r²SCAN", "starting_structure": "a calculated one from the Alexandria database"}, "ground_state": {"method": "r²SCAN", "program": "dft", "energy_above_hull_meV_per_atom": 7, "magnetic_order": "ferromagnetic"}, "notes_on_the_results": {"notes": ["The plasma frequency is 5.49 eV along b, 5.34 along a and 5.01 along c, with a root mean square of 5.28.", "The resistivity times λ is 11.1 × 10⁻¹⁶ Ω m² along a, 11.9 along b and 12.3 along c, with a harmonic mean of 11.7.", "The mean plasma frequency is 4.53 eV for the majority spin and 2.73 eV for the minority spin, which add in squares. In these sums the two spins have 0.17 and 0.21 states per eV and atom, with root-mean-square velocities of 7.70 and 4.20 × 10⁵ m/s. With one relaxation time, the current's spin polarisation is 47%, in favour of the majority spin.", "The remaining notes are on the crystal's structure and ground state.", "The crystal lies 7 meV per atom above another structure of this formula, one built by analogy with a form of Fe₃Co, in space group P4/mmm."]}, "run_times": {"this_property": ["r²SCAN single point with band energies, 6 runs (4 atoms, 4,096 k-points, spin-polarised): from 16 s (bands at 249 k-points) to 29 s (bands at 817 k-points) on 16 vCPUs (AMD EPYC), summing to 2.2 min.", "BoltzTraP2, band interpolation and Boltzmann transport, 3 runs (4 atoms, 10 bands): from 22 s (249 irreducible k-points) to 48 s (1,634 irreducible k-points) on 4 vCPUs (AMD EPYC), summing to 94 s.", "Together these used 41 vCPU-minutes."]}}